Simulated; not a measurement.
{"formula": "NaICl4", "space_group": "C2/c", "property": "electric field gradients and quadrupole couplings", "method": {"name": "r²SCAN+rVV10", "program": "dft", "known_error": "In our tests on 74 crystals, 83 quadrupole couplings of various elements lay typically 10% from the measured ones, and within 25% four times in five, though small ones can be far off."}, "notes": ["The gradients are for atoms at rest. Vzz is the tensor's principal value of largest size. A coupling is the size of eQVzz/h, for the isotope's tabulated quadrupole moment Q (Stone, IAEA, INDC(NDS)-0833, 2021). A site's number counts its element's sites in the structure's order.", "Spin–orbit coupling is left out, which can move the gradients at and beside I. In our tests it moved some heavy elements' by next to nothing, and Bi's in Bi₂Se₃ by over half.", "The remaining notes are on the crystal's structure and ground state.", "The gap of a halide in r²SCAN+rVV10 is typically 25 to 35% too narrow, by our tests.", "With spin–orbit coupling a gap in r²SCAN+rVV10 is usually too narrow, so it needn't be nearer the real one than the gap without."], "caution": "The crystal's structure or ground state is in some doubt; see the notes after the results.", "values": {"sites": {"Na": {"Vzz_1e21_V_per_m2": -0.35, "asymmetry": 0.25, "isotope": "23Na", "quadrupole_coupling_size_MHz": 0.877, "highest_NQR_line_MHz": 0.443}, "I": {"Vzz_1e21_V_per_m2": -178, "asymmetry": 0.0, "isotope": "127I", "quadrupole_coupling_size_MHz": 2966, "highest_NQR_line_MHz": 890}, "Cl1": {"Vzz_1e21_V_per_m2": 19.4, "asymmetry": 0.09, "Vzz_axis": "towards a neighbouring I", "isotope": "35Cl", "quadrupole_coupling_size_MHz": 38.4, "highest_NQR_line_MHz": 19.2}, "Cl2": {"Vzz_1e21_V_per_m2": 26.9, "asymmetry": 0.22, "Vzz_axis": "towards a neighbouring I", "isotope": "35Cl", "quadrupole_coupling_size_MHz": 53.1, "highest_NQR_line_MHz": 26.8}}}, "structure": {"cell": {"a": 7.676, "b": 14.011, "c": 7.493, "beta": 118.42}, "sites": [["Na", "4e", 0, 0.0673, 0.25], ["I", "4e", 0, 0.5739, 0.25], ["Cl", "8f", 0.2402, 0.0581, 0.6792], ["Cl", "8f", 0.2519, 0.1963, 0.2116]], "relaxed_in": "r²SCAN+rVV10", "starting_structure": "a calculated one from the Open Quantum Materials Database"}, "ground_state": {"method": "r²SCAN+rVV10", "program": "dft", "energy_above_hull_meV_per_atom": 21, "magnetic_order": "none"}, "notes_on_the_results": {"notes": ["By Löwdin's projections, Cl1's p orbital along the axis of Vzz holds 1.59 electrons, and the two across it 1.95 each on average; Cl2's p orbital along the axis of Vzz holds 1.48 electrons, and the two across it 1.96 each on average. These counts move charge from anions to cations, so they compare only between sites with like neighbours, and to about 0.03 electron. In our tests such counts followed large changes of a gradient, but not always those of about 10%.", "The remaining notes are on the crystal's structure and ground state.", "The crystal's relaxation moved far from the starting structure.", "Another structure of this formula, one built by analogy with a form of KICl₄, in space group P2_1/c, lies 13 meV per atom below the crystal."]}, "run_times": {"this_property": ["r²SCAN+rVV10 single point with electric field gradients (12 atoms, 5×5×5 k-mesh): 7 s on 16 vCPUs (AMD EPYC).", "r²SCAN+rVV10 single point (12 atoms, 5×5×5 k-mesh): 16 s on 16 vCPUs (Intel Xeon).", "Together these used 6.1 vCPU-minutes."]}}